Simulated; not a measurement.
{"material": "amorphous SiO₂/largely crystalline HfO₂ with an oxide layer of 75% Y and 25% Rb", "family": "dipole layers between amorphous silica and largely crystalline hafnia", "design": {"dopant": "Y", "codopant": "Rb", "share": 25}, "added_cations_1e14_per_cm2": {"Rb": 1.81, "Y": 5.44}, "method": "Learned potentials made this structure. NEP89 quenched the two films, and PET-MAD relaxed them, and then, with every mass set to 25 u, melted the middle of the stack at 5000 K, held it at 3200 K for 4.5 ps, cooled it to 1400 K in 9 ps and then to 100 K, and relaxed it. r²SCAN at 500 eV (PAW, Γ point, dipole correction) then relaxed it for up to 12 steps, towards 0.12 eV/Å. Atoms tagged 0 stayed where the potentials put them, and those tagged 2 moved as one body. The undoped stacks' and crystalline oxides' values were calculated beforehand in the DFT code, with the same PAW files. A threshold shift is the vacuum step of a blank, which is the same stack with a layer of HfO₂, less this stack's.", "check_against_measurements": "This method missed its check: for six elements, differences between mean shifts were 0.32 V off, where 0.25 was allowed and predicting no change gives 0.44. That supports a large change's direction, and not its size. The other quantities are unchecked. No measured shift was compared for Rb. Measured with Y alone, in other stacks: −0.14 V for 0.1 nm of its oxide, and −0.22 V for 0.7 nm (Zheng et al., IEEE Transactions on Electron Devices, 2022).", "limits": "There is no silicon channel, gate metal or fixed charge, and the layer was put at the interface by hand. The potentials have no explicit long-range electrostatics. PET-MAD's energies favour large dipoles more than r²SCAN's do, so it probably exaggerates differences between layers. The slab's free faces can set its gap. The melt's height is fixed by an assumed volume for each oxide, which the added thickness mostly repeats.", "note": "This is one small glass. Its step scatters from glass to glass by 0.6 to 1.2 V, depending on the layer, so only the mean of many is a prediction. A state's shares are as the DFT code divides it among the atoms, and another division would give other shares.", "zero_of_the_shifts": "The blank only adds HfO₂ to HfO₂, which should shift nothing, yet its vacuum step lies 0.26 ± 0.05 V from that of the stack with no layer, for an unknown cause. So the zero of these shifts is unsure by about that much, and those from the blank were mostly more negative than the measured ones.", "threshold_shift_of_all_cells_V": {"mean": -1.014, "standard_error": 0.09, "cells": 125, "mean_from_the_stack_with_no_layer": -0.749}, "r2SCAN": {"vacuum_step_hafnia_less_silica_eV": 0.035, "slab_gap_eV": 3.575, "highest_filled_state_shares": {"Si": 0.01, "O": 0.94, "Hf": 0.02, "Y": 0.02, "Rb": 0.0}, "lowest_empty_state_shares": {"Si": 0.22, "O": 0.7, "Hf": 0.01, "Y": 0.03, "Rb": 0.04}, "threshold_shift_V": -1.562, "largest_force_left_eV_per_angstrom": 0.131, "dopants": {"Rb": {"effective_coordination_number": 7.58, "oxygen_bond_angstrom": 3.093, "share_of_its_oxygens_on_Si": 0.94, "share_of_its_oxygens_on_Hf": 0.06}, "Y": {"effective_coordination_number": 4.93, "oxygen_bond_angstrom": 2.239, "share_of_its_oxygens_on_Si": 0.48, "share_of_its_oxygens_on_Hf": 0.56}}, "Si_O_Si_bridges": 42, "oxygens_on_one_Si": 12, "O_O_bonds": 0}, "structure_from_the_learned_potentials": {"cell_angstrom": [10.5, 10.5, 30.0], "elements": "Si Si O O Si O Si O Si Si O O O O O O Si O O Si O O Si O O O O O Si O O O O Si O O Si Si O O Si O Si Si O O Si Si O O O O O O Si O O O O O O O Si O O Si O Si Si O O Si O O O Hf Hf O Hf Hf O Hf Hf O O O O O O Hf O O O O O O O O O Hf Hf O O O Hf Hf O O O Hf O O O O Hf O Hf O O Hf Hf O Hf Hf Hf Hf O O O O O Hf O Hf O O O O O Hf O O O Hf O Y O Y O Rb O Y Y O O O O O Rb O Y Y", "tags": "101011110001111000100001101100000001100111100011101010011100011000010001112212221112122122111221222121121112122221211122121121211122221121211122111111111111111111", "positions_angstrom": [[7.69, 3.276, 15.955], [3.743, 7.962, 6.521], [10.178, 8.401, 13.681], [6.683, 7.696, 8.416], [9.049, 8.41, 12.58], [1.296, 7.82, 9.876], [6.297, 9.608, 12.535], [2.722, 5.618, 9.586], [7.82, 4.75, 7.574], [2.595, 2.684, 7.85], [5.491, 1.182, 6.687], [2.554, 3.188, 11.963], [6.159, 5.37, 13.33], [7.178, 9.695, 16.861], [5.901, 9.996, 10.954], [7.615, 5.301, 9.092], [2.109, 6.927, 8.83], [10.08, 1.79, 8.686], [6.309, 6.539, 10.888], [6.416, 6.373, 9.3], [4.412, 10.348, 8.649], [3.906, 3.559, 8.169], [4.159, 0.345, 7.113], [7.925, 9.579, 12.668], [5.804, 8.067, 12.852], [9.396, 4.462, 7.41], [5.09, 3.019, 12.897], [4.266, 1.466, 10.899], [6.806, 7.455, 6.804], [1.114, 6.364, 7.698], [6.284, 1.548, 9.184], [2.072, 2.208, 9.286], [2.573, 7.153, 5.668], [4.028, 4.717, 9.29], [5.128, 5.672, 8.637], [0.311, 7.398, 19.141], [10.469, 8.744, 9.745], [6.64, 1.864, 7.618], [7.368, 5.939, 6.548], [0.425, 1.903, 11.315], [0.929, 3.259, 12.226], [7.6, 3.553, 17.571], [2.39, 0.91, 16.546], [9.496, 8.738, 6.876], [3.752, 9.564, 6.221], [1.523, 3.654, 7.177], [4.094, 2.923, 11.633], [0.716, 1.399, 9.796], [4.632, 4.075, 10.628], [0.493, 5.216, 5.481], [8.201, 6.927, 12.731], [6.892, 3.44, 7.341], [10.48, 4.459, 11.735], [9.544, 8.254, 8.437], [1.056, 6.641, 6.106], [0.77, 3.309, 13.834], [9.567, 8.484, 11.038], [0.619, 10.262, 9.762], [3.296, 7.754, 8.085], [2.926, 1.389, 6.96], [8.011, 1.134, 7.221], [1.264, 0.167, 15.642], [5.291, 4.158, 14.108], [10.473, 7.84, 5.924], [5.292, 7.533, 6.188], [9.605, 1.288, 7.192], [10.063, 10.273, 6.811], [5.2, 0.542, 9.929], [0.107, 3.94, 6.473], [7.954, 8.522, 6.334], [10.096, 2.412, 6.084], [6.559, 6.687, 12.49], [5.648, 2.271, 20.894], [7.98, 7.646, 18.722], [1.785, 4.075, 22.702], [8.504, 0.574, 24.084], [6.785, 2.318, 19.144], [4.503, 7.58, 22.509], [3.258, 0.576, 24.094], [5.919, 2.326, 22.984], [5.55, 3.928, 18.962], [1.366, 9.26, 19.009], [1.608, 2.384, 19.035], [9.755, 4.078, 22.498], [0.414, 2.31, 20.833], [9.754, 0.577, 22.502], [4.554, 2.33, 24.46], [5.652, 9.327, 20.797], [4.504, 0.58, 22.506], [0.671, 5.826, 22.984], [8.336, 9.35, 20.492], [8.372, 5.589, 20.165], [7.991, 1.664, 15.827], [9.752, 7.578, 22.499], [1.784, 7.578, 22.704], [5.529, 6.038, 16.724], [9.802, 2.329, 24.458], [7.362, 9.327, 24.508], [7.361, 5.822, 24.513], [6.897, 9.333, 18.893], [5.918, 9.326, 22.986], [3.084, 5.938, 20.576], [5.538, 0.698, 18.745], [2.111, 2.327, 24.519], [9.26, 7.459, 20.328], [9.44, 0.603, 20.398], [0.409, 5.69, 20.921], [2.112, 9.327, 24.518], [0.369, 9.479, 20.778], [3.256, 7.577, 24.096], [7.033, 0.576, 22.692], [4.504, 4.084, 22.508], [1.784, 0.577, 22.706], [3.059, 9.454, 20.439], [0.671, 2.326, 22.987], [8.101, 0.645, 18.754], [3.964, 7.12, 17.016], [5.566, 5.92, 20.748], [9.803, 9.323, 24.458], [8.507, 7.573, 24.085], [9.647, 4.096, 20.429], [7.36, 2.324, 24.507], [4.306, 0.524, 20.387], [4.219, 7.676, 20.376], [0.67, 9.326, 22.987], [1.675, 5.809, 19.12], [7.034, 4.077, 22.694], [5.3, 7.876, 18.632], [6.174, 3.327, 15.213], [3.105, 2.11, 20.407], [7.03, 7.574, 22.7], [3.256, 4.076, 24.095], [9.802, 5.824, 24.455], [8.507, 4.074, 24.083], [0.304, 4.079, 18.791], [0.155, 0.726, 18.775], [4.553, 5.827, 24.47], [2.78, 7.686, 18.737], [2.11, 5.827, 24.515], [4.238, 4.13, 20.414], [3.242, 8.262, 15.625], [2.79, 4.053, 19.005], [4.555, 9.329, 24.464], [5.916, 5.824, 22.991], [2.394, 5.834, 17.13], [9.343, 0.175, 16.929], [3.871, 4.614, 14.61], [9.817, 5.277, 13.725], [0.785, 6.025, 14.949], [2.83, 10.468, 13.306], [0.207, 8.992, 17.277], [5.942, 0.588, 15.698], [2.01, 4.29, 15.574], [8.343, 2.493, 20.422], [3.834, 0.996, 15.836], [8.632, 4.268, 15.148], [2.56, 0.363, 18.139], [5.677, 0.081, 13.607], [7.968, 3.068, 11.089], [1.813, 2.44, 16.912], [6.684, 5.826, 18.533], [1.094, 8.194, 15.48]]}, "structure_after_r2SCAN": {"cell_angstrom": [10.5, 10.5, 30.0], "elements": "Si Si O O Si O Si O Si Si O O O O O O Si O O Si O O Si O O O O O Si O O O O Si O O Si Si O O Si O Si Si O O Si Si O O O O O O Si O O O O O O O Si O O Si O Si Si O O Si O O O Hf Hf O Hf Hf O Hf Hf O O O O O O Hf O O O O O O O O O Hf Hf O O O Hf Hf O O O Hf O O O O Hf O Hf O O Hf Hf O Hf Hf Hf Hf O O O O O Hf O Hf O O O O O Hf O O O Hf O Y O Y O Rb O Y Y O O O O O Rb O Y Y", "tags": "101011110001111000100001101100000001100111100011101010011100011000010001112212221112122122111221222121121112122221211122121121211122221121211122111111111111111111", "positions_angstrom": [[7.62, 3.45, 15.628], [3.743, 7.962, 6.521], [10.041, 8.722, 13.62], [6.683, 7.696, 8.416], [8.957, 8.557, 12.506], [1.285, 7.802, 9.88], [6.192, 9.669, 12.456], [2.725, 5.623, 9.575], [7.82, 4.75, 7.574], [2.595, 2.684, 7.85], [5.491, 1.182, 6.687], [2.56, 3.077, 12.0], [6.07, 5.477, 13.253], [7.039, 9.855, 16.372], [5.827, 9.936, 10.865], [7.615, 5.301, 9.092], [2.109, 6.927, 8.83], [10.08, 1.79, 8.686], [6.25, 6.636, 10.862], [6.416, 6.373, 9.3], [4.412, 10.348, 8.649], [3.906, 3.559, 8.169], [4.159, 0.345, 7.113], [7.826, 9.716, 12.51], [5.729, 8.154, 12.853], [9.396, 4.462, 7.41], [5.105, 3.069, 12.874], [4.28, 1.474, 10.881], [6.806, 7.455, 6.804], [1.114, 6.364, 7.698], [6.284, 1.548, 9.184], [2.072, 2.208, 9.286], [2.573, 7.153, 5.668], [4.028, 4.717, 9.29], [5.128, 5.672, 8.637], [0.178, 7.618, 18.722], [10.481, 8.749, 9.718], [6.64, 1.864, 7.618], [7.368, 5.939, 6.548], [0.434, 1.807, 11.289], [0.933, 3.226, 12.063], [7.655, 3.775, 17.222], [2.198, 1.088, 16.118], [9.496, 8.738, 6.876], [3.752, 9.564, 6.221], [1.523, 3.654, 7.177], [4.102, 2.915, 11.63], [0.72, 1.374, 9.759], [4.583, 4.092, 10.641], [0.493, 5.216, 5.481], [8.131, 7.076, 12.652], [6.892, 3.44, 7.341], [10.651, 4.436, 11.382], [9.544, 8.254, 8.437], [1.056, 6.641, 6.106], [0.537, 3.334, 13.621], [9.564, 8.555, 11.004], [0.676, 10.239, 9.674], [3.296, 7.754, 8.085], [2.926, 1.389, 6.96], [8.011, 1.134, 7.221], [1.038, 0.34, 15.286], [5.168, 4.301, 14.008], [10.473, 7.84, 5.924], [5.292, 7.533, 6.188], [9.605, 1.288, 7.192], [10.063, 10.273, 6.811], [5.193, 0.558, 9.901], [0.107, 3.94, 6.473], [7.954, 8.522, 6.334], [10.096, 2.412, 6.084], [6.491, 6.79, 12.454], [5.475, 2.435, 20.349], [7.84, 7.831, 18.2], [1.586, 4.285, 22.169], [8.305, 0.784, 23.55], [6.652, 2.506, 18.666], [4.304, 7.79, 21.975], [3.058, 0.786, 23.56], [5.719, 2.535, 22.45], [5.417, 4.106, 18.436], [1.222, 9.472, 18.567], [1.434, 2.617, 18.561], [9.556, 4.288, 21.964], [0.236, 2.529, 20.299], [9.555, 0.787, 21.968], [4.354, 2.539, 23.926], [5.477, 9.562, 20.241], [4.304, 0.79, 21.972], [0.472, 6.036, 22.45], [8.177, 9.542, 19.98], [8.188, 5.794, 19.669], [7.898, 1.853, 15.39], [9.553, 7.787, 21.965], [1.585, 7.788, 22.17], [5.336, 6.183, 16.238], [9.603, 2.538, 23.924], [7.163, 9.537, 23.974], [7.162, 6.032, 23.979], [6.772, 9.517, 18.38], [5.719, 9.536, 22.452], [2.916, 6.127, 20.08], [5.38, 0.922, 18.137], [1.912, 2.536, 23.986], [9.082, 7.655, 19.833], [9.274, 0.803, 19.88], [0.23, 5.861, 20.393], [1.913, 9.537, 23.985], [0.198, 9.71, 20.288], [3.057, 7.786, 23.562], [6.834, 0.786, 22.159], [4.304, 4.293, 21.975], [1.584, 0.786, 22.172], [2.892, 9.657, 19.967], [0.472, 2.536, 22.454], [7.951, 0.843, 18.246], [3.83, 7.329, 16.549], [5.396, 6.137, 20.182], [9.604, 9.532, 23.925], [8.308, 7.782, 23.551], [9.45, 4.296, 19.902], [7.161, 2.534, 23.973], [4.128, 0.729, 19.819], [4.064, 7.877, 19.866], [0.471, 9.535, 22.453], [1.496, 6.026, 18.657], [6.835, 4.286, 22.16], [5.154, 8.084, 18.103], [6.01, 3.499, 15.162], [2.955, 2.36, 19.881], [6.831, 7.784, 22.166], [3.057, 4.286, 23.561], [9.603, 6.033, 23.922], [8.307, 4.283, 23.549], [0.156, 4.302, 18.273], [0.025, 0.915, 18.269], [4.354, 6.037, 23.936], [2.642, 7.884, 18.265], [1.911, 6.037, 23.981], [4.071, 4.327, 19.861], [3.121, 8.465, 15.162], [2.656, 4.294, 18.406], [4.356, 9.538, 23.931], [5.717, 6.034, 22.458], [2.073, 6.215, 16.576], [9.311, 0.312, 16.395], [3.691, 4.728, 14.331], [9.707, 5.288, 13.196], [0.632, 6.116, 14.36], [2.683, 10.415, 13.033], [0.05, 9.125, 16.871], [5.735, 0.862, 15.517], [1.808, 4.457, 15.239], [8.175, 2.676, 19.964], [3.608, 1.198, 15.367], [8.45, 4.371, 14.639], [2.458, 0.556, 17.704], [5.614, 0.258, 13.423], [8.017, 2.124, 12.34], [1.603, 2.6, 16.476], [6.529, 6.027, 18.056], [0.974, 8.129, 15.212]]}, "run_times": ["melt and quench of 2 cells with the learned potential PET-MAD, 64 runs (162 atoms): 2,376 to 4,956 s each on 4 vCPUs (AMD EPYC, Intel Xeon).", "r²SCAN relaxation, 126 runs (162 atoms): 130 to 880 s each on 16 vCPUs (AMD EPYC, Intel Xeon).", "HSE06 single point, 4 runs (162 atoms): 788 to 1,684 s each on 16 vCPUs (Intel Xeon)."]}